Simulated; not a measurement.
{"title": "Selective deposition: Ru(EtCp)₂ [bis(ethylcyclopentadienyl)ruthenium] on a layer of the inhibitor BuPO₃H₂ [butylphosphonic acid] on methylated amorphous SiO₂ (a model of SiOCH), with 2.8 Si–CH₃ and 1.4 OH per nm²", "layer": {"each_molecule_binds_by": "BuPO₃H₂ + OH* → PC₄H₁₀O₃* + H₂O", "molecules_in_the_full_cell": 1, "molecules_per_nm2": 0.7, "note": "The layer is taken as given here, whether or not it would form and last at a process's temperature."}, "notation": "A star marks what is bound to the surface, and an inhibitor's group is written as its formula in square brackets.", "series": [{"series": "Selective deposition: Ru(EtCp)₂ [bis(ethylcyclopentadienyl)ruthenium] on a layer of BuPO₃H₂ [butylphosphonic acid] on each surface", "what_changes": "the surface"}, {"series": "Selective deposition: each precursor on a layer of BuPO₃H₂ [butylphosphonic acid] on methylated amorphous SiO₂ (a model of SiOCH), with 2.8 Si–CH₃ and 1.4 OH per nm²", "what_changes": "the precursor"}, {"series": "Selective deposition: Ru(EtCp)₂ [bis(ethylcyclopentadienyl)ruthenium] on a layer of each inhibitor on methylated amorphous SiO₂ (a model of SiOCH), with 2.8 Si–CH₃ and 1.4 OH per nm²", "what_changes": "the inhibitor"}], "method": {"slab": "The slab was cut from a glass that the learned potential PET-MAD-S 1.6 quenched from the melt, and that r²SCAN+rVV10 relaxed to zero stress. Its lower part is held, and the cut bonds there are capped with H or OH. That potential chose which silanols to condense, and CH₃ then took the place of four of the six OH that were left. One OH lies in the open, and the other is sheltered, on a Si that also bears a CH₃. r²SCAN+rVV10 relaxed that, and found none of a learned potential's annealed forms lower. Learned potentials proposed the layer's packing. For this record DFT relaxed all but the 34 held atoms of the slab's 125 (Si₂₉PC₈H₂₉O₅₈), in a periodic cell of 12.05 by 12.04 Å at 91° (1.45 nm²) that is 30 Å high.", "dft": "Plane-wave PAW DFT, with a cutoff of 540 eV (around which the plane waves fade out), the Γ point alone, Gaussian smearing of 0.01 eV and a dipole correction. Each gas is one molecule in a box, at the same cutoff. Structures were converged on r²SCAN+rVV10's own forces, to 0.05 eV/Å, or at worst 0.1, unless a doubt says otherwise, by our optimiser, in which a learned potential only chooses the next point. Each energy is then a single point with a search for lower electronic states, magnetic ones included. The values in HSE06-D3(BJ), optB88-vdW, rev-vdW-DF2 and ωB97M-V are such single points on r²SCAN+rVV10's structures, and not those methods' own minima or saddles.", "search": "The structures were proposed by the potential PET-MAD (PET-MAD-S 1.6, learned from r²SCAN without spin), with D3(BJ) added. For binding, the whole precursor was dropped on the layer from up to 32 starts, and the lowest were briefly annealed with the layer. A reaction's own start counts as bound too, unless the potential's way in to it has a hump that would hinder it. A lower start behind such a hump is noted, or listed as a reaction if it binds by over 1.8 eV. Each search's energies count from the lowest, in DFT, of a few forms of the layer alone, among them any lower one that it had itself made. These reactions were searched, unless a note says otherwise: the sort that is fastest on the clean face and up to two others, at the roomiest places that the layer leaves, and the likeliest of a few sorts of attack on the inhibitor. For each, the precursor was lowered into the layer from up to 32 starts, held with its bonds half made, and annealed. The lowest structures were climbed to saddles, or scanned along those bonds. Where the top was low, the precursor was also drawn back out by stages, to look for a higher point on its way in. DFT then converged the best path's top and its products, but didn't follow the path between them. A saddle has a negative curvature in DFT along the reacting bonds, and may have soft unstable motions besides. Where none was reached, the top is a structure that springs held, without the springs' energy, which can lie above or below the true saddle. Where the way in has a top too, the values are for the one whose free energy at 500 K is estimated to be higher, and each rate takes whichever is higher by its own method and temperature. A second learned potential also annealed some of the best structures, and its structure is used where DFT found that clearly lower. A lower pose or path, or another reaction altogether, may exist.", "states": "All of these are r²SCAN+rVV10's, unless a key names another method. An atom's number is its place in the cell, and a bonded neighbour is any atom within about 1.3 times the sum of the covalent radii, which at a saddle can be a mere contact. Energies count from the surface before the step, with any arriving gas far away. A slab's gap and edges are those of the whole thin slab at its k-points, surface states and underside included, so they aren't the material's own. The dipole is the whole cell's, and is positive where its positive end is on top. The room above a site is the mean distance to the inhibitors' nearest heavy atom from points 1.5, 3 and 4.5 Å above it, each counted up to 6 Å. Positions are those of the precursor and the atoms that hold it, with the vacuum along +z.", "rates": "Rates are by transition-state theory, from each named method's energies on r²SCAN+rVV10's structures, with a value for each temperature. The spread is the range of the methods' logarithms. rev-vdW-DF2 and optB88-vdW are close kin, so their agreement shows little. Gases are ideal, with their translation, rigid rotation, symmetry number and spin. Estimated vibrations come from a rule of ours, which turns a gas's rigid motions into soft vibrations and is fitted to calculated ones, so their prefactors are only typical ones. On 919 calculated states, most of them outside that fit, it misses the free energy's thermal part by 12% on average (about 13-fold in a rate at 280 °C), and by far more with bulky ligands, so it's shifted to match a like calculated state where there is one. For a bulky precursor that is bonded or reacting on an insulator's layer, that shift instead comes from fits of ours to how tightly its structure is held, made on about 4,000 calculated states. With each face left out in turn, they miss those states' thermal part by 5% on average (about threefold in a rate at 250 °C). They're less sure in the most crowded states, and at a top that is no saddle. Every site is taken to cover 0.2 nm², to match the calculated one, to ignore its neighbours and to trap each molecule that strikes it while it's empty. Desorption follows from that by detailed balance. “At once” marks a constant over kT/h, about 10¹³ s⁻¹, where this theory fails and no spread is given. A reaction's rate is how fast an unreacted site is converted for good, if that were its only reaction. A product can fall back until its by-product leaves, or until a further step uses it up, which is assumed to take a second. Only the time that a site spends unreacted is counted, so a rate can exceed that step's. The rate includes the wait for a molecule, so it can't exceed the collisions, and methods that all reach that limit may still differ on the barrier. Tunnelling, other conformers and a weakly bound molecule's free gliding are left out, so the spread isn't the whole error. These are single steps on an ideal face, and not rates of growth."}, "known_errors": ["A second check judged r²SCAN+rVV10's mean errors by pass marks that we fixed beforehand. Its measurements are mostly of small molecules, and its desorptions mostly of weakly bound ones, near 200 K. The 55 free-energy barriers to desorption from metals were 22% off, mostly too high, which passes, but is no better than guessing one value for all (rev-vdW-DF2 was 30% off, mostly too low, and misses). Without Au and Ag r²SCAN+rVV10's error is 32%, which would miss. The 31 on bare oxides and graphite were 18% off, which passes (rev-vdW-DF2 was 29% off, and misses). The 20 prefactors of desorption were 1.5 decades off, mostly too high, which only just passes, but is no better than guessing one value for all. The 16 free-energy barriers to a first reaction on metals were 26% off, mostly too low, which misses (rev-vdW-DF2 was 26% off, mostly too low, and misses). The 14 free-energy barriers to a layer's decomposition on metals were 51% off, mostly too high, which misses, and is no better than guessing one value for all (rev-vdW-DF2 was 50% off, and misses). The worst was four times too high, in a perfect layer that left its fragments no free site, and 3 more layers gave no value. The 10 chances that a precursor reacts at a collision were 4.2 decades off, too high in 8, which misses, and is no better than guessing one value for all (rev-vdW-DF2 was 4.0 decades off, too high in 8, and misses). About half of those references are our estimates from the dose that saturates a face, whereas the calculation is for its best site. The 12 chances that H₂ or CH₄ reacts at a collision with a metal were 1.6 decades off, too high in 12, which passes (rev-vdW-DF2 was 1.0 decades off, too high in 10, and passes). The 43 full layers' densities were 27% off, which misses. On metals the outcome was right for 42 of 43 molecules that react on heating, and 18 of 27 that leave whole, which misses. Another 5 of its slowest cases hadn't ended. No rate was checked for a precursor of Mo, Ru or Hf, on a native oxide, or for any precursor on a layer.", "The layer is one packing in a small periodic cell, on an ideal slab, and a missing molecule repeats in every cell. A real layer has a range of gaps, and boundaries and dirt, and can spread aside to make room. A co-reactant can also change it, as by hydrolysing a silane's remaining ligands. So these numbers don't say whether a real film grows. No barrier in a layer has been checked against a measurement.", "Forty cases on layers were searched again, from another seed and with twice the effort. In r²SCAN+rVV10, 76 bound states moved by 0.06 eV on average (5% of the binding), and three were lower by 0.2 to 0.9 eV. 126 reactions' tops moved by 0.15 eV (13% of their mean distance from the gas's level): 12 were lower by 0.2 to 1.3 eV, and 14 higher by 0.2 to 1.0. Both searches share their potentials and their rules for sites, and can miss the same path.", "Outside the rates, energies are electronic ones, extrapolated to no smearing, with no zero-point, thermal or entropy terms and no spin–orbit coupling. They hold for this slab and coverage, and the slab's size wasn't varied for this case.", "These are calculated steps on ideal slabs, and no forecast of whether or where a film grows, even where the methods agree. A rule that we built on such steps called 22 of 50 published cases of selective deposition rightly (44%), where always saying “no selectivity” gets 25.", "The SiOCH slab may not be in its lowest form. "], "doubts": ["This is one patch of 1.5 nm² of one glass, whose sites differ from each other and from other patches'. It has strained small rings, and hollows about 5 Å deep. Its methyls are all on top, where a real low-k film also has them inside, and often pores."], "run_times": ["annealing of the layer with the learned potential PET-MAD and D3(BJ) (125 atoms): 467 s on 16 vCPUs (AMD EPYC).", "search for the precursor's poses on the layer with the learned potential PET-MAD and D3(BJ) (158 atoms): 1,127 s on 16 vCPUs (AMD EPYC).", "search for the precursor's reaction in the layer with the learned potential PET-MAD and D3(BJ), 2 runs (158 atoms): 3,117 to 3,820 s each on 16 vCPUs (AMD EPYC).", "r²SCAN+rVV10 relaxation of a molecule in the DFT code, with the learned potential PET-MAD choosing the steps, 2 runs (33 atoms): 48 to 336 s each on 16 vCPUs (AMD EPYC).", "r²SCAN+rVV10 single point of a molecule in the DFT code, with a search for lower electronic states (33 atoms): 36 s on 16 vCPUs (AMD EPYC).", "r²SCAN+rVV10 relaxation, with the learned potential PET-MAD choosing the steps, 8 runs (125 to 158 atoms): 25 to 184 s each on 16 vCPUs (AMD EPYC).", "anneals by molecular dynamics, and relaxations with a learned potential, and not DFT, 3 runs (158 atoms): 84 to 141 s each on one shared H100.", "r²SCAN+rVV10 single point, with a search for lower electronic states, 8 runs (125 to 158 atoms): 101 to 193 s each on 16 vCPUs (AMD EPYC, Intel Xeon).", "r²SCAN+rVV10 search for a saddle in the DFT code, with the learned potential PET-MAD choosing the steps, 3 runs (158 atoms): 116 to 232 s each on 16 vCPUs (AMD EPYC).", "r²SCAN+rVV10 relaxation of a molecule in the DFT code, with the learned potential PET-MAD choosing the steps (17 atoms): 26 s on 8 vCPUs (AMD EPYC).", "r²SCAN+rVV10 single point of a molecule in the DFT code, with a search for lower electronic states (17 atoms): 52 s on 8 vCPUs (AMD EPYC).", "rev-vdW-DF2 single point, with a search for lower electronic states (125 atoms): 48 s on 16 vCPUs (AMD EPYC).", "optB88-vdW single point, with a search for lower electronic states (125 atoms): 46 s on 16 vCPUs (AMD EPYC).", "HSE06-D3(BJ) single point, with a search for lower electronic states (125 atoms): 13 s on one H200.", "ωB97M-V single point, with a search for lower electronic states (125 atoms): 31 s on one H100.", "rev-vdW-DF2 single point of a molecule in the DFT code, with a search for lower electronic states (33 atoms): 32 s on 16 vCPUs (AMD EPYC).", "optB88-vdW single point of a molecule in the DFT code, with a search for lower electronic states (33 atoms): 22 s on 16 vCPUs (AMD EPYC).", "HSE06-D3(BJ) single point of a molecule in the DFT code, with a search for lower electronic states (33 atoms): 10 s on one H200.", "ωB97M-V single point of a molecule in the DFT code, with a search for lower electronic states (33 atoms): 20 s on one H200.", "rev-vdW-DF2 single point of a molecule in the DFT code, with a search for lower electronic states (17 atoms): 24 s on 8 vCPUs (AMD EPYC).", "optB88-vdW single point of a molecule in the DFT code, with a search for lower electronic states (17 atoms): 18 s on 8 vCPUs (AMD EPYC).", "HSE06-D3(BJ) single point of a molecule in the DFT code, with a search for lower electronic states (17 atoms): 34 s on 8 vCPUs (AMD EPYC).", "ωB97M-V single point of a molecule in the DFT code, with a search for lower electronic states (17 atoms): 67 s on 8 vCPUs (AMD EPYC).", "rev-vdW-DF2 single points on 7 structures in the DFT code, with a search for lower electronic states (158 atoms): 585 s on 16 vCPUs (AMD EPYC).", "optB88-vdW single points on 7 structures in the DFT code, with a search for lower electronic states (158 atoms): 449 s on 16 vCPUs (AMD EPYC).", "HSE06-D3(BJ) single points on 7 structures in the DFT code, with a search for lower electronic states (158 atoms): 147 s on one H200.", "ωB97M-V single points on 7 structures in the DFT code, with a search for lower electronic states (158 atoms): 295 s on one H200."]}